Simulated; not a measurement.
{"formula": "Nb2PdS6", "space_group": "C2/m", "property": "dilute substitutional solute", "of": {"solute": "Cr"}, "method": {"name": "r²SCAN+rVV10 supercell, relaxed in a fixed cell and corrected for its strain", "program": "dft", "known_error": "In pure non-magnetic metals, plain r²SCAN missed 22 measured heats of solution by 0.13 eV on average and up to 0.5, 32 changes of volume by 0.6 Å³ and up to 3.8, with transition metals' the worst, and 18 bindings with a vacancy by 0.07 eV and up to 0.2, and all three heats at saturation were 0.3 to 0.7 eV too high; no compound was checked."}, "notes": ["One atom of Cr took the place of one of Pd or Nb or S in a supercell of 54 atoms that repeats every 9.8 Å, and the atoms were relaxed in the fixed cell. Each of five unlike sites was calculated.", "An element's sites are numbered in the order in which the structure lists them."], "structure": {"cell": {"a": 11.886, "b": 3.28, "c": 9.978, "beta": 115.8}, "sites": [["Pd", "2a", 0, 0, 0], ["Nb", "4i", 0.3157, 0, 0.7076], ["S", "4i", 0.0114, 0, 0.2402], ["S", "4i", 0.2174, 0, 0.1263], ["S", "4i", 0.34, 0, 0.4596]], "relaxed_in": "r²SCAN+rVV10", "starting_structure": "a calculated one from the Materials Project"}, "values": {"replaces": "Pd", "heat_of_solution_from_its_element_eV": -1.37, "chemical_potential_of_the_replaced_atom_for_that_heat_from_its_element_eV": -0.91, "heat_of_solution_at_saturation_eV": 1.04, "change_of_volume_Å3_per_solute_atom": 0.4, "solute_moment_μB": 3.0}, "ground_state": {"method": "r²SCAN+rVV10", "program": "dft", "energy_above_hull_meV_per_atom": 0, "magnetic_order": "none"}, "notes_on_the_results": {"notes": ["Its heat of solution on Pd is −1.37 eV, counted from antiferromagnetic bcc Cr (space group Im-3m), so dissolving it gives off heat. That is for the growth of the host that favours the solute most, with a chemical potential, counted from the element at 0 K, of −0.91 eV for Pd, in equilibrium with solid NbS₃ from the Materials Project. The heat would be −1.27 eV on Nb, 0.62 eV on S1, 1.16 eV on S3 and 1.28 eV on S2, in the growth that favours each. So those differences needn't be site preferences. The Cr prefers the site of Pd to that of Nb by 0.10 eV where the host is grown poorest in Pd or Nb, and the site of Pd to that of Nb by 0.48 eV where it is poorest in S. At saturation the heat on Pd is 1.04 eV, with chemical potentials, counted from the elements at 0 K, of −2.41 eV for Cr and −0.91 eV for Pd, in equilibrium with solid NbS₃ from the Materials Project, solid Cr₂S₃ from the Materials Project and solid CrNb₄S₈ from the Materials Project. The higher the heat at saturation, the less dissolves. r²SCAN puts the magnetic metal Cr too low in energy beside many of its compounds, so a heat that is counted from it may be some tenths of an eV too high, above all where the solute loses its moment.", "With the Cr on Pd, relaxing moves the nearest atoms: 4 S by 0.01 Å outwards. The Cr stays on the site, and as nearest neighbours has 4 S at 2.34 Å. By the cell's stress and the host's bulk modulus, each atom of Cr would swell the crystal by 0.4 Å³, or 2% of a mean atom's volume. The Cr has a moment of 3.02 μB. A real solute's may fluctuate or be screened, which this calculation can't show, and its size and heat depend on it. The cell has a net moment of 3.94 μB, along the solute's.", "On Nb the Cr would change the volume by −4.1 Å³, has a moment of 2.14 μB, and has 7 S at 2.41 to 2.46 Å. On S1 it would change the volume by −2.4 Å³, ends 2.78 Å off the site, has a moment of 3.00 μB, and has 4 S at 2.38 Å. On S3 it would change the volume by −3.4 Å³, ends 1.28 Å off the site, has a moment of 3.63 μB, and has 3 S at 2.42 to 2.52 Å. On S2 it would change the volume by −3.8 Å³, ends 1.16 Å off the site, has a moment of 3.37 μB, and has 4 S at 2.40 to 2.63 Å.", "No site between the atoms was calculated. Each cell was relaxed again after the Cr had been pushed 0.3 Å off its place, so that no symmetry could hold it. That lowered the cell's energy by 0.12 eV for the lone Cr on S2, and the results above are for that form. A lower form may still have been missed. Zero-point motion and the entropy of vibrations are left out."]}, "run_times": {"this_property": ["Choice of a supercell: 2 s on 16 vCPUs (Intel Xeon).", "r²SCAN+rVV10 single point, 15 runs: from 11 s (9 atoms, 900 k-points) to 12 min (54 atoms, 150 k-points, spin-polarised) on 16 vCPUs, summing to 40 min.", "r²SCAN+rVV10 relaxation in a fixed cell, 21 runs (54 atoms, 16 k-points): from 27 s (4 steps) to 11 min (spin-polarised, 13 steps) on 16 vCPUs, summing to 36 min.", "Together these used 20 vCPU-hours.", "Its runs, timed or not, include those on the perfect crystal, but not any shared ones behind its elements' energies and its competing phases."]}}